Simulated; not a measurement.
{"formula": "Ti5NbCo4", "space_group": "P4/mmm", "property": "Bader charges", "method": {"name": "r²SCAN, with Bader's analysis of the density", "program": "our DFT code", "known_error": "In our tests on over 100 crystals, our DFT code's and VASP's mean charges of an element differed by 0.01 e in the median, and by about 0.3 e at most, in perchlorates, where our DFT code's match a calculation with all the electrons."}, "notes": ["Sites are numbered by element in the order of the structure's list, and are given only where an element's atoms differ by 0.05 e or more.", "A Bader charge is not an oxidation state: in a salt it's usually smaller, and in an alloy it also counts how the atoms share the space.", "Our own script averages the atoms' charges, and gives any maximum of the density on a bond between two like atoms of a non-metal or metalloid to those atoms.", "Electrons between the atoms, as in an electride, count as an atom's unless the density has a maximum there.", "The remaining notes are on the crystal's structure and ground state.", "r²SCAN puts the magnetic metals Cr, Fe and Co too low in energy beside many of their compounds, so one that has been made can seem unstable, most of all where that element is among its competing phases.", "r²SCAN can give a metal moments that are too large, or that the real one lacks, and can choose the wrong order."], "structure": {"cell": {"a": 2.984, "c": 15.948}, "sites": [["Ti", "1a", 0, 0, 0], ["Ti", "2g", 0, 0, 0.1874], ["Ti", "2g", 0, 0, 0.3752], ["Nb", "1d", 0.5, 0.5, 0.5], ["Co", "2h", 0.5, 0.5, 0.0936], ["Co", "2h", 0.5, 0.5, 0.2824]], "relaxed_in": "r²SCAN", "starting_structure": "a calculated one from the Alexandria database"}, "values": {"mean_charges_e": {"Ti": 1.22, "Nb": -0.69, "Co": -1.36}, "charges_of_unlike_sites_e": {"Ti1": 1.32, "Ti2": 1.32, "Ti3": 1.08, "Co1": -1.33, "Co2": -1.39}, "mean_basin_volumes_Å3": {"Ti": 10.4, "Nb": 21.9, "Co": 17.0}}, "ground_state": {"method": "r²SCAN", "program": "our DFT code", "energy_above_hull_meV_per_atom": 18, "magnetic_order": "ferromagnetic"}, "run_times": {"this_property": ["Our DFT code, r²SCAN single point with Bader charges (10 atoms, 676 k-points, spin-polarised): 34 s on 16 vCPUs (AMD EPYC)."]}}